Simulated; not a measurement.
{"material": "amorphous As₂₅Sn₇Se₆₈", "family": "infrared chalcogenide glasses", "design": {"base": "Se", "second": "As", "second_percent": 25, "third": "Sn", "third_percent": 7, "fourth": null, "fourth_percent": 0}, "nominal_atomic_percent": {"As": 25.0, "Se": 68.0, "Sn": 7.0}, "method": "A learned potential (a NEP) cooled 6 melts of about 100 atoms (starting temperature 1200 K) at 0.7 K/ps, under 0.3 GPa, and another, PET-MAD, annealed them. r²SCAN+rVV10 then relaxed each glass's atoms and volume at 0 K. The melts were cooled under a load, which was chosen to bring six trial glasses near their measured densities. So fast a quench leaves more disorder than a real glass has, and the composition may really crystallise or unmix. VASP then calculated the cells in r²SCAN+rVV10 at one k-point, without spin. A cell counts as relaxed if no force is over 0.15 eV/Å. A learned potential proposes how the ions follow a strain or a field, and directions in which it slides are pinned. That can leave one cell's modulus a fifth too high. The moduli are Voigt's averages, an upper bound. Neighbours are counted within 0.4 Å of the sum of their covalent radii but not across four-membered rings, and their means are over the atoms. The mean bond length averages each kind of bond's median. The formation energy is from the elements' crystals and molecules, whose runs had their own cutoff and k-meshes, with no correction. The electrons' responses are plain r²SCAN's. The spectrum is of independent electrons on a finer mesh, with the empty bands raised by HSE06's shift. Tauc's line is fitted where α is 100,000 to 400,000 per cm. The index is at 1550 nm, from that spectrum alone. The index leaves out the defects' absorption, below the Tauc gap or under 0.25 eV in r²SCAN. A nearly gapless cell's index can be a fifth from the others'.", "check_against_measurements": {"summary": "Against measurements on chalcogenide films and glasses, this method's mean error, and its root-mean-square error in a change, were: density 3% low and 4% (32 cases, and 1 with no value); Young's modulus 14% low and 20% (32 cases); index 7% high and 11% (18 cases); dielectric constant κ 4% high and 24% (8 cases, and 2 with no value); Tauc gap 22% low and 29% (27 cases). Over amorphous materials of all sorts, they were 1% high and 2% for 50 bond lengths, and 1% high and 13% for 53 coordination numbers. Between like materials the Tauc gap did no better than predicting no change. There were too few cases to judge dielectric constant κ. No formation energy or thermal conductivity was compared.", "properties": {"density": {"bar": "met", "least_change_taken_as_resolved": "10%"}, "Young's modulus": {"bar": "missed, with an error in a change of 20%, against a bar of 13% and 44% for predicting no change", "least_change_taken_as_resolved": "22%"}, "refractive index": {"bar": "missed, with an error in a change of 11%, against a bar of 3.5% and 22% for predicting no change", "least_change_taken_as_resolved": "13%"}, "mean bond length": {"bar": "missed, with an error in a change of 2.7% among films, against a bar of 2% and 22% for predicting no change", "least_change_taken_as_resolved": "4%"}, "mean coordination number": {"bar": "missed, with an error in a change of 13% (15% among films), against a bar of 10% and 69% for predicting no change", "least_change_taken_as_resolved": "17%"}}, "failed": {"Tauc gap, between like materials": "an error in a change of 29%, against a bar of 9% and 24% for predicting no change"}}, "remarks": ["Tauc's line is fitted to the cells' mean r²SCAN spectrum of independent electrons, raised by that much, where α is 100,000 to 400,000 cm⁻¹."], "density_g_per_cm3": {"mean": 4.506, "standard_error": 0.028, "cells": 6}, "youngs_modulus_gpa": {"mean": 15.214, "standard_error": 0.789, "cells": 6}, "refractive_index": {"mean": 2.789, "standard_error": 0.037, "cells": 4}, "static_dielectric_constant": {"mean": 11.3, "standard_error": 1.142, "cells": 3}, "tauc_gap_ev": {"mean": 1.503, "standard_error": 0.046, "cells": 4}, "mean_coordination": {"mean": 2.407, "standard_error": 0.007, "cells": 6}, "mean_bond_length_angstrom": {"mean": 2.453, "standard_error": 0.001, "cells": 6}, "formation_energy_ev_per_atom": {"mean": -0.076, "standard_error": 0.002, "cells": 6}, "reuss_lower_bound_on_youngs_modulus_gpa": 12.881, "neighbours": {"As": {"As": {"number": 0.053, "median_distance_angstrom": 2.526}, "Se": {"number": 2.953, "median_distance_angstrom": 2.425}}, "Se": {"As": {"number": 1.086, "median_distance_angstrom": 2.425}, "Se": {"number": 0.5, "median_distance_angstrom": 2.355}, "Sn": {"number": 0.424, "median_distance_angstrom": 2.579}}, "Sn": {"Se": {"number": 4.119, "median_distance_angstrom": 2.579}}}, "spectrum": {"note": "Near and below the gap it includes the defect states that so fast a quench leaves.", "photon_energy_ev": [0.5, 1.0, 1.5, 2.0, 2.5, 3.0, 3.5, 4.0, 4.5], "epsilon_2": [0.0, 0.648, 0.415, 1.708, 4.534, 6.958, 8.453, 9.153, 9.171]}, "notes_on_the_results": {"remarks": ["Cell 1 gave no response to a field. Its gap in r²SCAN is under 0.25 eV, which is too narrow for a finite field.", "HSE06's highest filled and lowest empty levels at Γ, which may be a defect's, lie 0.18, 1.73, 1.38, 1.59 eV apart in the cells. It puts the six levels on each side of the gap 0.50 eV further apart, on average, than r²SCAN does.", "The cells' own indices are 2.717, 2.773, 2.889, 2.773, and those cells' mean density is 4.493 g/cm³."]}, "run_times": ["melt and quench on a learned NEP in LAMMPS, and an anneal on PET-MAD-S 1.6, 6 runs (97 to 103 atoms): 856 to 1,405 s each on 4 vCPUs (AMD EPYC).", "r²SCAN+rVV10 relaxation in VASP, 6 runs (97 to 103 atoms): 476 to 2,268 s each on 16 vCPUs (AMD EPYC, Intel Xeon).", "r²SCAN response to a field in VASP, with no result: 71 s on 16 vCPUs (Intel Xeon).", "r²SCAN+rVV10 elastic constants in VASP, 6 runs (97 to 103 atoms): 797 to 1,978 s each on 16 vCPUs (AMD EPYC, Intel Xeon).", "HSE06 levels in VASP, 4 runs (97 to 103 atoms): 244 to 1,634 s each on 16 vCPUs (AMD EPYC, Intel Xeon).", "r²SCAN optical spectrum in VASP, 4 runs (97 to 103 atoms): 375 to 1,117 s each on 16 vCPUs (AMD EPYC, Intel Xeon).", "r²SCAN response to a field in VASP, 3 runs (97 to 103 atoms): 1,679 to 2,751 s each on 16 vCPUs (AMD EPYC).", "r²SCAN+rVV10 force constants in VASP, 3 runs (97 to 103 atoms): 456 to 671 s each on 16 vCPUs (AMD EPYC, Intel Xeon)."]}